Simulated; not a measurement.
{"formula": "Ga8BiAs7", "space_group": "F-43m", "property": "band gap", "method": {"name": "HSE06, without phonons or spin–orbit coupling, but for the values that name the coupling", "program": "dft", "known_error": "In our tests on 56 compounds of Tl, Pb or Bi, HSE06 without spin–orbit coupling missed the measured gap by 0.5 eV on average, and was usually too wide."}, "notes": ["Whether the gap is direct is left open, since the calculated cell is nearly 8 copies of a smaller one, whose bands it folds together.", "The change that spin–orbit coupling makes to the gap is from HSE06 made self-consistent with it.", "The gap with the coupling is the one to compare with measurement.", "In our tests on 16 gaps under 4 eV, HSE06 with the coupling was 0.2 eV narrower than measured on average, and it can be 1 eV narrower in an ionic crystal."], "caution": "Some of these results are doubtful; see the notes after them.", "values": {"band_gap_eV": 0.57, "gap_type": null, "least_direct_gap_eV": null, "band_gap_with_spin_orbit_eV": 0.25}, "structure": {"cell": {"a": 11.507}, "sites": [["Ga", "16e", 0.1312, 0.1312, 0.1312], ["Ga", "16e", 0.6246, 0.6246, 0.6246], ["Bi", "4a", 0, 0, 0], ["As", "4b", 0.5, 0.5, 0.5], ["As", "24g", 0.0001, 0.25, 0.25]], "relaxed_in": "r²SCAN", "starting_structure": "an ordered model of a disordered alloy, made by putting other elements into a structure from the Materials Project or the Crystallography Open Database and relaxing it with the learned potential PET-OMat"}, "ground_state": {"method": "r²SCAN", "program": "dft", "energy_above_hull_meV_per_atom": 37, "band_gap_eV": 0.22, "band_gap_with_spin_orbit_eV": 0.0, "magnetic_order": "none"}, "notes_on_the_results": {"notes": ["In so narrow a gap the coupling may have inverted the bands, which this calculation doesn't check."]}, "run_times": {"this_property": ["HSE06 single point, 2 runs (16 atoms): 18 s (3×3×3 k-mesh) and 36 s (4×4×4 k-mesh) on 16 vCPUs (AMD EPYC).", "HSE06 single point with band energies, 2 runs (16 atoms, bands at 2 k-points): 31 s (3×3×3 k-mesh) and 73 s (4×4×4 k-mesh) on 16 vCPUs (AMD EPYC).", "HSE06+SOC single point (16 atoms, 3×3×3 k-mesh): 1.9 min on 32 vCPUs (AMD EPYC).", "HSE06+SOC single point with band energies, 3 runs (16 atoms, 3×3×3 k-mesh, bands at 2 k-points): 4.7 to 6.5 min each on 16 vCPUs (AMD EPYC), summing to 17 min.", "Together these used 6.1 vCPU-hours."]}}